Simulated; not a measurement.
{"formula": "SrCoIrB2", "space_group": "I-4m2", "property": "Mössbauer parameters", "of": {"nucleus": "193Ir"}, "method": {"name": "r²SCAN", "program": "dft", "known_error": "These runs use's own PAW data, which differ from the ground state's."}, "notes": ["Spin–orbit coupling is left out, which can move the gradients at and beside Ir. In our tests it moved some heavy elements' by next to nothing, and Bi's in Bi₂Se₃ by over half.", "The remaining notes are on the crystal's structure and ground state.", "r²SCAN puts the magnetic metals Cr, Fe and Co too low in energy beside many of their compounds, so one that has been made can seem unstable, most of all where that element is among its competing phases."], "structure": {"cell": {"a": 3.763, "c": 10.653}, "sites": [["Sr", "2a", 0, 0, 0], ["Co", "2c", 0, 0.5, 0.25], ["Ir", "2d", 0, 0.5, 0.75], ["B", "4e", 0, 0, 0.3251]], "relaxed_in": "r²SCAN", "starting_structure": "a calculated one from the Alexandria database"}, "values": {"sites": {"Ir": {"isomer_shift_mm_per_s": 1.24, "quadrupole_splitting_mm_per_s": 5.34, "Vzz_1e21_V_per_m2": 34.6, "asymmetry": 0, "Vzz_axis": "along c"}}}, "ground_state": {"method": "r²SCAN", "program": "dft", "energy_above_hull_meV_per_atom": 39, "magnetic_order": "none"}, "notes_on_the_results": {"notes": ["The parameters are for atoms at rest. Velocities are for the γ ray of 73 keV. The splitting has the sign of eQVzz, for the ground level's tabulated quadrupole moment Q of +751 mb (Stone, IAEA, INDC(NDS)-0833, 2021).", "By Löwdin's projections in the DFT code, Ir's d orbitals hold 7.78 electrons, and dxy + dx²−y² − (dxz + dyz)/2 − dz² is −0.26, with z along the axis of Vzz. These counts move charge from anions to cations, so they compare only between sites with like neighbours, and to about 0.03 electron. A positive imbalance makes Vzz more positive, but uneven p orbitals, which aren't counted, often outweigh it.", "The isomer shift is against Ir metal, from the density at the nucleus by a straight line that is fitted to the measured shifts of 7 sites. So few sites make the known error itself unsure, and five of them are complex ions, which we calculated in salts of our own choice."]}, "run_times": {"this_property": ["r²SCAN single point with electric field gradients (5 atoms, 6,561 k-points): 73 s on 4 vCPUs (Intel Xeon).", "r²SCAN single point with electric field gradients on a coarser k-mesh as a check (5 atoms, 2,304 k-points): 83 s on 4 vCPUs (Intel Xeon).", "r²SCAN single point (5 atoms, 1,200 k-points): 13 s on 4 vCPUs (AMD EPYC).", "Together these used 11 vCPU-minutes."]}}